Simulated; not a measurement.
{"material": "amorphous Sc₀.₆Tm₀.₄O₁.₀₉N₀.₂₇ on GaN", "family": "amorphous insulators on GaN and silicon carbide", "design": {"channel": "GaN", "host": "Sc", "guest": "Tm", "share": 0.4, "nitrogen": 0.2}, "what": "one cell of amorphous Sc₀.₆Tm₀.₄O₁.₀₉N₀.₂₇", "formula": "Sc27Tm18N13O48", "method": "Quenched from the melt with the learned potential PET-MAD, which also gave the vibrations, and relaxed with its cell in r²SCAN (our DFT code). The gap with vibrations is from one snapshot, so its difference from the gap at rest is noisy. A gap is at Γ. It passes over one filled level for every 20 anions, and up to as many empty ones that are spread over fewer than ten atoms. The optical permittivity is from r²SCAN in VASP.", "check_against_measurements": {"summary": "Barriers for holes were compared with 18 photoemission values from three groups, mostly of simple oxides on GaN. A change of insulator within one group's values was 0.63 eV off, against 1.03 eV for predicting no change, but among the metal oxides alone it was hardly better than predicting no change. Barriers for electrons failed the same check (1.6 eV off, no better than no change), and oxynitrides, the interface's own dipole and the other properties are unchecked.", "properties": {"barrier for holes": {"bar": "missed, with an error in a change of 0.63 eV, where 0.5 was allowed and predicting no change gives 1.03", "least_change_taken_as_resolved": "0.65 eV"}}, "failed": {"barrier for electrons": "an error in a change of 1.63 eV, against a bar of 0.50 and 1.60 for predicting no change"}}, "known_limit": "Against 12 measured cases on GaN and SiC, ten of this method's conduction edges were within about 0.8 eV, as often high as low. MgO's was about 3 eV too low, and that of an oxide of Al and Ti 1.5 eV too high. So a change in the barrier for electrons between insulators was no better than predicting none. Where our DFT code holds a lanthanide's 4f shell in the core, it uses pslibrary's PAW files with an added f projector. That projector was set by agreement with VASP, so a repeat in VASP isn't wholly independent.", "caveats": ["The learned potential treated Tm as Lu. DFT has Tm with its 4f shell in the core, so the edges leave out any 4f levels.", "By our own rule, a cell is partly crystallised if its cations' strongest Bragg peak is over half a perfect crystal's. Glassy ones have 0.15 to 0.4 of it, and some lie between.", "The hybrid's gaps of these glasses can miss those of real films by about 2 eV either way. Silica's is 9.9 eV against a measured 8.9 (Afanas'ev and Stesmans, 2000), and MgO's barriers on GaN are 2.3 eV for holes and 0.1 for electrons, against a measured 1.2 and 2.8 (Supardan and colleagues, 2019)."], "quench_ps": 14.1, "partly_crystallised": true, "density_g_cm3": 6.292, "optical_permittivity_zz": 4.743, "gap_ev": {"r2scan": 3.307, "hse06": 4.244, "dielectric_dependent_pbe0": 4.66, "dielectric_dependent_pbe0_with_vibrations": 4.511}, "cations": {"Sc": {"anions_around": 5.667, "median_bond_angstrom": 2.11}, "Tm": {"anions_around": 6.333, "median_bond_angstrom": 2.261}}, "largest_force_left_ev_angstrom": 0.02, "structure_from_learned_potential": {"lattice_angstrom": [[11.091, 0.0, 0.0], [0.0, 11.091, 0.0], [0.0, 0.0, 11.091]], "sites_fractional": [["O", 0.5275, 0.0651, 0.272], ["O", 0.3471, 0.9296, 0.3858], ["O", 0.2344, 0.4216, 0.3149], ["Tm", 0.5764, 0.6537, 0.2834], ["N", 0.2821, 0.0028, 0.1459], ["O", 0.3229, 0.3813, 0.5233], ["Tm", 0.4667, 0.0946, 0.8397], ["Tm", 0.2633, 0.8106, 0.5115], ["Sc", 0.2124, 0.8687, 0.0362], ["O", 0.2959, 0.3374, 0.7672], ["Sc", 0.9207, 0.3652, 0.9976], ["O", 0.7907, 0.9824, 0.925], ["N", 0.5083, 0.3088, 0.2096], ["Tm", 0.8896, 0.5739, 0.7516], ["Tm", 0.3619, 0.7832, 0.7996], ["O", 0.862, 0.8508, 0.4149], ["Sc", 0.7119, 0.1203, 0.0335], ["Tm", 0.3675, 0.4007, 0.9308], ["O", 0.1915, 0.7423, 0.8929], ["O", 0.1181, 0.7528, 0.1449], ["Sc", 0.6733, 0.4589, 0.4941], ["Sc", 0.1846, 0.0186, 0.3061], ["Sc", 0.422, 0.1538, 0.1293], ["Tm", 0.9133, 0.2986, 0.5168], ["N", 0.8191, 0.2433, 0.6743], ["N", 0.2655, 0.5183, 0.0724], ["Sc", 0.6836, 0.3176, 0.8], ["O", 0.8507, 0.7554, 0.1579], ["O", 0.4221, 0.5961, 0.8712], ["N", 0.0037, 0.6202, 0.356], ["Sc", 0.4289, 0.0838, 0.4412], ["O", 0.0794, 0.3949, 0.5797], ["O", 0.5701, 0.1929, 0.7086], ["O", 0.3964, 0.8166, 0.0106], ["Tm", 0.9146, 0.9056, 0.0561], ["O", 0.5157, 0.9095, 0.7983], ["Sc", 0.4188, 0.8937, 0.2196], ["N", 0.9188, 0.7362, 0.8849], ["O", 0.8129, 0.4804, 0.0938], ["Sc", 0.409, 0.3635, 0.3513], ["N", 0.4337, 0.7182, 0.6261], ["O", 0.0295, 0.6805, 0.6522], ["O", 0.8298, 0.0977, 0.4095], ["Tm", 0.5924, 0.5999, 0.7763], ["Sc", 0.9954, 0.7973, 0.2969], ["Sc", 0.9038, 0.4894, 0.268], ["Sc", 0.4129, 0.636, 0.0558], ["O", 0.5906, 0.8381, 0.1832], ["O", 0.5831, 0.9956, 0.487], ["O", 0.0006, 0.9663, 0.6894], ["Tm", 0.1834, 0.0632, 0.6869], ["O", 0.0745, 0.1831, 0.8112], ["Sc", 0.7592, 0.6481, 0.0388], ["Sc", 0.1724, 0.2929, 0.4463], ["O", 0.8571, 0.504, 0.5568], ["O", 0.7423, 0.5618, 0.3533], ["O", 0.5486, 0.4518, 0.6466], ["Tm", 0.165, 0.3517, 0.1529], ["N", 0.5388, 0.0585, 0.0161], ["O", 0.38, 0.7065, 0.2407], ["O", 0.0736, 0.149, 0.52], ["O", 0.0239, 0.2274, 0.0789], ["Sc", 0.8053, 0.6887, 0.482], ["Sc", 0.1146, 0.352, 0.7555], ["O", 0.6432, 0.7694, 0.4265], ["O", 0.6619, 0.7439, 0.911], ["O", 0.2831, 0.2492, 0.0355], ["O", 0.2833, 0.1834, 0.3436], ["Tm", 0.8882, 0.1034, 0.7877], ["O", 0.0726, 0.9589, 0.9554], ["Sc", 0.5675, 0.8786, 0.9918], ["Tm", 0.2085, 0.6092, 0.2616], ["N", 0.1054, 0.8909, 0.4236], ["Tm", 0.6926, 0.132, 0.5732], ["O", 0.7412, 0.3161, 0.425], ["O", 0.2813, 0.052, 0.8592], ["O", 0.001, 0.3129, 0.3279], ["Tm", 0.6994, 0.932, 0.3232], ["Sc", 0.7782, 0.834, 0.7989], ["O", 0.2404, 0.6241, 0.4697], ["N", 0.5413, 0.3124, 0.9283], ["Sc", 0.3978, 0.5561, 0.5501], ["O", 0.0305, 0.484, 0.1346], ["Sc", 0.4284, 0.2905, 0.6365], ["O", 0.5197, 0.2467, 0.4614], ["O", 0.3484, 0.1236, 0.6053], ["O", 0.8044, 0.2382, 0.9213], ["O", 0.2265, 0.8729, 0.6871], ["O", 0.791, 0.0204, 0.1652], ["Sc", 0.0633, 0.8121, 0.7792], ["Sc", 0.0677, 0.571, 0.5189], ["Tm", 0.5896, 0.8406, 0.6018], ["Sc", 0.1574, 0.1242, 0.9731], ["O", 0.7557, 0.9793, 0.6737], ["Sc", 0.9121, 0.1526, 0.2382], ["N", 0.5853, 0.585, 0.1], ["Tm", 0.093, 0.604, 0.9907], ["O", 0.7372, 0.4918, 0.8466], ["O", 0.5037, 0.5157, 0.4078], ["O", 0.7582, 0.2506, 0.169], ["Tm", 0.6303, 0.3968, 0.0833], ["Sc", 0.6344, 0.2199, 0.3045], ["O", 0.0181, 0.0018, 0.2194], ["Sc", 0.9646, 0.9816, 0.5043], ["N", 0.0213, 0.4591, 0.868], ["N", 0.7307, 0.7056, 0.6628]]}, "structure_after_r2scan": {"lattice_angstrom": [[11.091, -0.211, 0.101], [-0.211, 11.131, -0.074], [0.101, -0.074, 11.132]], "sites_fractional": [["O", 0.5337, 0.0651, 0.2734], ["O", 0.348, 0.9303, 0.3862], ["O", 0.2376, 0.4235, 0.3216], ["Tm", 0.5788, 0.655, 0.2736], ["N", 0.2895, 0.9986, 0.1507], ["O", 0.3289, 0.3832, 0.5257], ["Tm", 0.4721, 0.1049, 0.8425], ["Tm", 0.261, 0.8169, 0.5179], ["Sc", 0.2129, 0.8635, 0.0431], ["O", 0.2751, 0.3314, 0.7603], ["Sc", 0.9188, 0.3556, 0.008], ["O", 0.7969, 0.9771, 0.928], ["N", 0.5121, 0.3058, 0.2063], ["Tm", 0.8897, 0.5702, 0.7475], ["Tm", 0.3613, 0.7842, 0.8026], ["O", 0.8642, 0.8585, 0.4164], ["Sc", 0.7254, 0.1086, 0.0437], ["Tm", 0.3476, 0.397, 0.9246], ["O", 0.1899, 0.7381, 0.898], ["O", 0.1159, 0.7476, 0.1478], ["Sc", 0.6718, 0.459, 0.4872], ["Sc", 0.1929, 0.0259, 0.3085], ["Sc", 0.4203, 0.1508, 0.1323], ["Tm", 0.9165, 0.3024, 0.5059], ["N", 0.8302, 0.2528, 0.6751], ["N", 0.259, 0.5174, 0.075], ["Sc", 0.683, 0.3232, 0.7939], ["O", 0.8483, 0.7187, 0.1478], ["O", 0.4122, 0.5943, 0.8672], ["N", 0.0014, 0.6367, 0.3597], ["Sc", 0.4331, 0.0867, 0.4439], ["O", 0.0781, 0.4029, 0.5715], ["O", 0.5736, 0.1974, 0.701], ["O", 0.3987, 0.817, 0.01], ["Tm", 0.9159, 0.8842, 0.0546], ["O", 0.5155, 0.9171, 0.798], ["Sc", 0.4238, 0.8925, 0.2206], ["N", 0.9115, 0.7324, 0.8845], ["O", 0.8037, 0.4759, 0.076], ["Sc", 0.4101, 0.3614, 0.3492], ["N", 0.4362, 0.7173, 0.6292], ["O", 0.0364, 0.6802, 0.657], ["O", 0.8416, 0.1006, 0.4162], ["Tm", 0.5819, 0.6015, 0.7668], ["Sc", 0.0092, 0.8172, 0.3124], ["Sc", 0.8845, 0.5618, 0.2313], ["Sc", 0.4103, 0.6344, 0.0503], ["O", 0.5946, 0.8397, 0.1802], ["O", 0.5856, 0.0003, 0.4882], ["O", 0.9951, 0.9587, 0.7047], ["Tm", 0.1847, 0.0656, 0.6985], ["O", 0.0678, 0.1765, 0.8261], ["Sc", 0.7486, 0.6341, 0.0056], ["Sc", 0.1799, 0.2842, 0.4593], ["O", 0.8532, 0.5102, 0.5542], ["O", 0.7394, 0.5665, 0.349], ["O", 0.5504, 0.455, 0.6373], ["Tm", 0.1551, 0.3438, 0.1694], ["N", 0.5474, 0.0652, 0.0185], ["O", 0.3823, 0.7053, 0.2371], ["O", 0.0728, 0.1589, 0.5582], ["O", 0.0179, 0.2162, 0.0816], ["Sc", 0.8048, 0.694, 0.48], ["Sc", 0.0929, 0.3403, 0.7475], ["O", 0.6435, 0.7721, 0.4228], ["O", 0.6558, 0.7487, 0.899], ["O", 0.2773, 0.2472, 0.0496], ["O", 0.2958, 0.1836, 0.3477], ["Tm", 0.8829, 0.1067, 0.7903], ["O", 0.0778, 0.9476, 0.9605], ["Sc", 0.5693, 0.8838, 0.9844], ["Tm", 0.2087, 0.6084, 0.263], ["N", 0.1073, 0.9095, 0.4402], ["Tm", 0.6976, 0.1403, 0.5685], ["O", 0.7418, 0.3134, 0.4285], ["O", 0.2852, 0.0657, 0.8652], ["O", 0.0425, 0.2576, 0.3329], ["Tm", 0.6987, 0.9354, 0.3271], ["Sc", 0.7865, 0.8347, 0.7914], ["O", 0.2398, 0.631, 0.4676], ["N", 0.5221, 0.3196, 0.9045], ["Sc", 0.3939, 0.5604, 0.5392], ["O", 0.0218, 0.4739, 0.1412], ["Sc", 0.4267, 0.2961, 0.6414], ["O", 0.5206, 0.2523, 0.459], ["O", 0.3461, 0.1269, 0.6034], ["O", 0.7865, 0.2407, 0.9244], ["O", 0.2296, 0.8763, 0.6964], ["O", 0.8032, 0.0024, 0.1687], ["Sc", 0.0656, 0.8105, 0.7873], ["Sc", 0.0631, 0.5756, 0.5163], ["Tm", 0.5926, 0.8464, 0.6022], ["Sc", 0.1537, 0.1208, 0.9794], ["O", 0.7617, 0.9873, 0.6683], ["Sc", 0.9244, 0.1393, 0.2394], ["N", 0.5798, 0.5772, 0.0878], ["Tm", 0.0944, 0.5943, 0.9938], ["O", 0.7267, 0.5025, 0.8435], ["O", 0.5038, 0.5186, 0.4006], ["O", 0.7707, 0.2375, 0.1737], ["Tm", 0.6226, 0.3888, 0.0646], ["Sc", 0.6362, 0.2242, 0.3005], ["O", 0.0297, 0.9865, 0.2169], ["Sc", 0.9594, 0.9896, 0.5223], ["N", 0.0134, 0.4512, 0.8689], ["N", 0.7322, 0.7116, 0.6572]]}, "run_times": ["r²SCAN and HSE06 on the channel's crystal in our DFT code (4 atoms): 11 s on 16 vCPUs (Intel Xeon).", "melt, quench and vibrations of the glass with PET-MAD, 6 runs (106 atoms): 1,634 to 2,168 s each on 4 vCPUs (AMD EPYC).", "r²SCAN relaxation of the glass in our DFT code, 6 runs (106 atoms): 230 to 506 s each on 16 vCPUs (Intel Xeon).", "levels of the glass in our DFT code, once with HSE06 and twice with dielectric-dependent PBE0, 6 runs (106 atoms): 268 to 772 s each on 16 vCPUs (AMD EPYC, Intel Xeon).", "melt and quench of the insulator on the channel with PET-MAD, 10 runs (287 atoms): 569 to 1,670 s each on 16 vCPUs (AMD EPYC, Intel Xeon).", "r²SCAN relaxation of the stack in our DFT code, 10 runs (377 atoms): 504 to 1,562 s each on 16 vCPUs (Intel Xeon)."]}